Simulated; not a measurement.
{"formula": "Ag2GaAlS4", "space_group": "I-4", "property": "quasiparticle band gap", "method": {"name": "G₀W₀ from r²SCAN with the DFT code's correction for the incomplete basis, without phonons or spin–orbit coupling, but for the values that name the coupling", "program": "The DFT code, with the basis correction from", "known_error": "In our tests on 29 compounds of Ag, G₀W₀ from r²SCAN with the basis correction and the self-energy's diagonal alone missed 16 measured band gaps by 0.2 eV on average (by 7% in the median) and by 0.4 at worst, and was too wide in 4 and too narrow in 12. It lay from 0.27 eV below to 0.70 eV above the 13 measured optical gaps, which excitons can lower, and differed from them by 9% in the median. Spin–orbit coupling was included in those tests."}, "notes": ["For the gap with spin–orbit coupling, each band edge is moved as the coupling moves it in r²SCAN.", "Excitons absorb light below this gap: by some tens of meV in a covalent semiconductor, by up to several tenths of an eV in an oxide, and by 1 to 4 eV where molecular ions or separate groups, such as NO₂⁻ or VO₄³⁻, hold them."], "values": {"band_gap_eV": 3.12, "gap_type": "direct", "valence_top_at": "Γ", "conduction_bottom_at": "Γ", "least_direct_gap_eV": 3.12, "numerical_error_eV": 0.25, "quasiparticle_weight_at_valence_top": 0.77, "quasiparticle_weight_at_conduction_bottom": 0.81, "gap_between_the_same_states_in_r²SCAN_eV": 2.04, "gap_between_the_same_states_with_bare_exchange_eV": 9.4, "band_gap_with_spin_orbit_eV": 3.11, "least_direct_gap_with_spin_orbit_eV": 3.11}, "structure": {"cell": {"a": 5.745, "c": 10.36}, "sites": [["Ag", "2a", 0, 0, 0], ["Ag", "2c", 0, 0.5, 0.25], ["Ga", "2b", 0, 0, 0.5], ["Al", "2d", 0, 0.5, 0.75], ["S", "8g", 0.2078, 0.2514, 0.6262]], "relaxed_in": "r²SCAN", "starting_structure": "a calculated one from the Open Quantum Materials Database"}, "ground_state": {"method": "r²SCAN", "program": "dft", "energy_above_hull_meV_per_atom": 1, "band_gap_eV": 2.04, "magnetic_order": "none"}, "notes_on_the_results": {"notes": ["On 32 k-points, with the screening and the empty bands cut off at 100 eV, G₀W₀'s gap is an unconverged 2.74 eV between the final edge states. Extrapolating the mesh, from 16 and 32 points, changes that by +0.03 eV. The DFT code's own correction for the incomplete basis, taken from two further runs on that finer mesh, one without it and one with it and with the program's own choice of bands and screening cutoff, changes it by +0.34 eV. The numerical error is about ±0.25 eV, mostly from the basis. The basis's share of that error isn't measured for this crystal, but is taken as 40% of the correction, and at least 0.25 eV.", "The compact d levels of Ag converge very slowly with the basis in GW, so where they form a band edge, the gap rests on the DFT code's correction for that basis, and may be off by a few tenths of an eV.", "Spin–orbit coupling changes r²SCAN's gap by under 0.02 eV.", "As is usual, this G₀W₀ takes only the self-energy's diagonal, and linearises the quasiparticle equation. The weights Z are from the runs without the basis correction.", "The DFT code gives the quasiparticle levels and their correction for the basis, and our own scripts extrapolate them in k-points and interpolate them onto a denser mesh of k-points."]}, "run_times": {"this_property": ["G₀W₀@r²SCAN quasiparticle energies with their ground state, 2 runs (8 atoms, 427 bands, 100 eV screening cutoff): 16 s (16 k-points) and 30 s (32 k-points) on 4 vCPUs (AMD EPYC).", "r²SCAN single point with band energies (8 atoms, 4×4×4 k-mesh, bands at 6 k-points): 10 s on 4 vCPUs (AMD EPYC).", "G₀W₀@r²SCAN quasiparticle energies without the basis correction, with their ground state (8 atoms, 32 k-points, 427 bands, 100 eV screening cutoff): 1.9 min on 4 vCPUs (Intel Xeon).", "G₀W₀@r²SCAN quasiparticle energies with the basis correction, with their ground state (8 atoms, 32 k-points, 267 bands, 101 eV screening cutoff): 1.9 min on 4 vCPUs (Intel Xeon).", "r²SCAN+SOC single point with band energies (8 atoms, 4×4×4 k-mesh, with a search for the band edges over many further k-points): 9 s on 16 vCPUs (AMD EPYC).", "Together these used 21 vCPU-minutes."]}}